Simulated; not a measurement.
{"formula": "SrZnAl2", "space_group": "Cmcm", "property": "plasma frequency and Fermi velocity", "method": {"name": "r²SCAN", "program": "The DFT code and BoltzTraP2 26.3.1", "known_error": "In our tests on 28 metals, its plasma frequencies missed the measured ones by 13% in the median and were mostly too high, most of all in the magnets Fe and FeSn, at 1.7 and 2.6 times the measured."}, "notes": ["BoltzTraP2 interpolated the bands from 509 irreducible k-points. The sums over the Fermi surface are at 300 K, without spin–orbit coupling. The plasma frequency is Drude's, unscreened. All electrons are taken to have one mean free path λ, which isn't calculated. Correlations that make electrons heavier are left out."], "structure": {"cell": {"a": 4.164, "b": 11.985, "c": 7.293}, "sites": [["Sr", "4c", 0, 0.0491, 0.25], ["Zn", "4c", 0, 0.7702, 0.25], ["Al", "8f", 0, 0.3296, 0.0634]], "relaxed_in": "r²SCAN", "starting_structure": "a calculated one from the Alexandria database"}, "values": {"plasma_frequency_eV": 4.15, "rms_fermi_velocity_1e5_m_per_s": 6.98, "resistivity_times_mean_free_path_1e-16_ohm_m2": 20.9, "lowest_plasma_frequency_eV": 4.07, "highest_plasma_frequency_eV": 4.22, "resistivity_times_mean_free_path_along_best_axis_1e-16_ohm_m2": 19.2, "resistivity_times_mean_free_path_along_worst_axis_1e-16_ohm_m2": 23.6}, "ground_state": {"method": "r²SCAN", "program": "dft", "energy_above_hull_meV_per_atom": 63, "magnetic_order": "none"}, "notes_on_the_results": {"notes": ["The plasma frequency is 4.22 eV along b, 4.16 along c and 4.07 along a, with a root mean square of 4.15. On their own k-mesh, these sums have 0.31 states per eV and atom at the Fermi level.", "The resistivity times λ is 19.2 × 10⁻¹⁶ Ω m² along b, 20.5 along c and 23.6 along a, with a harmonic mean of 20.9."]}, "run_times": {"this_property": ["r²SCAN single point with band energies (8 atoms, 240 k-points, bands at 83 k-points): 12 s on 4 vCPUs (AMD EPYC).", "r²SCAN single point with band energies, 4 runs (8 atoms, 240 k-points): from 7 s (bands at 204 k-points) to 11 s (bands at 509 k-points) on 16 vCPUs (AMD EPYC), summing to 35 s.", "BoltzTraP2, band interpolation and Boltzmann transport, 3 runs (8 atoms, 5 bands): from 7 s (83 irreducible k-points) to 10 s (204 irreducible k-points) on 4 vCPUs (Intel Xeon), summing to 25 s.", "Together these used 12 vCPU-minutes."]}}